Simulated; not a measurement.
{"formula": "GaHfF5", "space_group": "C2/c", "property": "band gap", "method": {"name": "HSE06, without phonons or spin–orbit coupling, but for the values that name the coupling", "program": "dft", "known_error": "In our tests on ten ionic halides to which it gave 4 to 6 eV, HSE06 was 1.1 to 2.6 eV narrower than the measured band gap."}, "notes": ["The change that spin–orbit coupling makes to the gap is from HSE06 made self-consistent with it.", "Coordinates of k are in the reciprocal axes of the conventional cell."], "caution": "The crystal's structure or ground state is in some doubt; see the notes after the results.", "values": {"band_gap_eV": 5.22, "gap_type": "indirect, but nearly direct", "valence_top_at": "zone-boundary point k = (1, 0, 0)", "conduction_bottom_at": "zone-boundary point k = (0.5, 0.5, 0)", "least_direct_gap_eV": 5.25, "least_direct_gap_at": "zone-boundary point k = (1, 0, 0)", "band_gap_with_spin_orbit_eV": 5.2, "least_direct_gap_with_spin_orbit_eV": 5.23}, "structure": {"cell": {"a": 8.236, "b": 7.667, "c": 7.874, "beta": 101.73}, "sites": [["Ga", "4e", 0, 0.4652, 0.25], ["Hf", "4a", 0, 0, 0], ["F", "4e", 0, 0.9165, 0.25], ["F", "8f", 0.0661, 0.2351, 0.0988], ["F", "8f", 0.235, 0.0642, 0.5301]], "relaxed_in": "r²SCAN", "starting_structure": "a calculated one from the Alexandria database"}, "ground_state": {"method": "r²SCAN", "program": "dft", "energy_above_hull_meV_per_atom": 158, "band_gap_eV": 4.51, "band_gap_with_spin_orbit_eV": 4.43, "magnetic_order": "none"}, "notes_on_the_results": {"notes": ["The remaining notes are on the crystal's structure and ground state.", "The crystal's relaxation moved far from the starting structure."]}, "run_times": {"this_property": ["HSE06 single point with band energies, 2 runs (14 atoms): 16 s (18 k-points, bands at 2 k-points) and 28 s (30 k-points, bands at 5 k-points) on 16 vCPUs (AMD EPYC).", "HSE06+SOC single point with band energies (14 atoms, 18 k-points, bands at 2 k-points): 99 s on 16 vCPUs (AMD EPYC).", "Together these used 38 vCPU-minutes."]}}